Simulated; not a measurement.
{"formula": "MnPd4Sn", "space_group": "C2/m", "property": "electric field gradients and quadrupole couplings", "method": {"name": "r²SCAN", "program": "our DFT code", "known_error": "In our tests on 74 crystals, none a known magnet or with a U, 83 quadrupole couplings lay typically 10% from the measured ones, but small ones can be far off, and in four salts with nearly degenerate d orbitals Fe's Mössbauer splittings were mostly 1.6 to 3 times too large."}, "notes": ["The gradients are for atoms at rest. Vzz is the tensor's principal value of largest size. A coupling is the size of eQVzz/h, for the isotope's tabulated quadrupole moment Q (Stone, IAEA, INDC(NDS)-0833, 2021). A site's number counts its element's sites in the structure's order.", "Spin–orbit coupling is left out, which can move the gradients at and beside Sn. In our tests it moved some heavy elements' by next to nothing, and Bi's in Bi₂Se₃ by over half.", "The gradients are those of the magnetic state, whose order, uneven filling of the orbitals or slight distortion can give a site a gradient or an asymmetry that the structure's symmetry forbids. Where it makes a site's atoms differ, the largest is given. An NQR line leaves out the hyperfine field of that order, which would split it.", "The remaining notes are on the crystal's structure and ground state.", "r²SCAN can give a metal moments that are too large, or that the real one lacks, and can choose the wrong order."], "caution": "Some of these results are doubtful; see the notes after them.", "structure": {"cell": {"a": 4.704, "b": 8.752, "c": 4.705, "beta": 102.97}, "sites": [["Mn", "2a", 0, 0, 0], ["Pd", "4g", 0, 0.3377, 0], ["Pd", "4h", 0, 0.1607, 0.5], ["Sn", "2d", 0, 0.5, 0.5]], "relaxed_in": "r²SCAN", "starting_structure": "a calculated one from the Alexandria database"}, "values": {"sites": {"Mn": {"Vzz_1e21_V_per_m2": 1.55, "asymmetry": 0.52, "Vzz_axis": "towards a neighbouring Sn", "isotope": "55Mn", "quadrupole_coupling_size_MHz": 12.4, "highest_NQR_line_MHz": 3.54}, "Pd1": {"Vzz_1e21_V_per_m2": 2.89, "asymmetry": 0.38, "isotope": "105Pd", "quadrupole_coupling_size_MHz": 46.0, "highest_NQR_line_MHz": 13.4}, "Pd2": {"Vzz_1e21_V_per_m2": 2.43, "asymmetry": 0.5, "isotope": "105Pd", "quadrupole_coupling_size_MHz": 38.7, "highest_NQR_line_MHz": 11.1}, "Sn": {"Vzz_1e21_V_per_m2": -3.48, "asymmetry": 0.78}}}, "ground_state": {"method": "r²SCAN", "program": "our DFT code", "energy_above_hull_meV_per_atom": 50, "magnetic_order": "antiferromagnetic"}, "notes_on_the_results": {"notes": ["By Löwdin's projections, Mn's d orbitals hold 5.42 electrons, and dxy + dx²−y² − (dxz + dyz)/2 − dz² is +0.01, with z along the axis of Vzz. These counts move charge from anions to cations, so they compare only between sites with like neighbours, and to about 0.03 electron. A positive imbalance makes Vzz more positive, but uneven p orbitals, which aren't counted, often outweigh it.", "The gradient at Pd1 and Pd2 is what is left of large parts that cancel. In our repeats of gradients over 0.3 × 10²¹ V/m² that passed our other checks, our DFT code's and VASP's sizes differed by over a quarter at 3 of 36 sites of Pd and 12 of 55 of Pt.", "At Pd1, Pd2 and Sn, a coarser mesh of k-points may change the gradient by up to a quarter, or by 0.04 × 10²¹ V/m² where it is small.", "The remaining notes are on the crystal's structure and ground state.", "In its magnetic order, a distortion strains the crystal by up to 0.5%, which is averaged out in the structure that is given."]}, "run_times": {"this_property": ["Our DFT code, r²SCAN single point with electric field gradients, 2 runs (12 atoms, spin-polarised): 92 s (486 k-points) and 3.4 min (1,040 k-points) on 16 vCPUs (AMD EPYC).", "Our DFT code, r²SCAN single point (12 atoms, 486 k-points, spin-polarised): 2.5 min on 16 vCPUs (AMD EPYC).", "Together these used 2.0 vCPU-hours."]}}